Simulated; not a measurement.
{"fragment": "H2", "formula": "H2", "face": "CoAl(110)", "about": "Part of a network of reactions for the thermal atomic layer deposition of CoAl on itself. The slab was cut from the crystal at rev-vdW-DF2's lattice (a = 2.839 Å), and is 6.2 Å thick, with its lowest 50% of atoms held and Al and Co outermost. It's the face that NiAl and RhAl have lowest in rev-vdW-DF2, and its surface energy is 5% above that of CoAl's own lowest, (210), at the middle of the film's range of chemical potentials. In rev-vdW-DF2's tests of this slab with Cl, CO and an adatom, a finer k-mesh than the energies' moved an energy of adsorption by up to 0.02 eV (0.8%), a wider cell (where the site was the same) by 0.006 eV (0.3%), and more held layers by 0.04 eV (1.9%), where the percentages are of those energies' mean size. The clean slab has no moment in rev-vdW-DF2, but r²SCAN+rVV10 has a magnetic state that is 41 meV an atom lower, which isn't used.", "method": "Plane-wave PAW DFT. rev-vdW-DF2 made the structures and vibrations, from starts that learned potentials proposed, and r²SCAN+rVV10, optB88-vdW and RPBE are single points on those structures. optB88-vdW is close kin to rev-vdW-DF2, so their agreement shows little, and RPBE has no dispersion, so it binds large fragments too weakly. A star marks what is adsorbed. Each fragment is alone in its cell on a clean face, where a film that grows is crowded and rough. Energies are electronic, with no zero-point energy unless they say so. The slab is Al32Co32, with its lowest 32 atoms held, in a cell of 0.91 nm² by 22.5 Å, with a dipole correction. Its k-mesh is 2×2 shifted for structures and 3×3 shifted for energies, which are extrapolated from a Gaussian smearing of 0.2 eV. Each energy had a search for lower electronic states. rev-vdW-DF2's also tested for a magnet, and the other methods have spin only where it found one. Free molecules and solids were relaxed in rev-vdW-DF2 too, in cells and meshes of their own, and each method has one cutoff for them and the slab. Atoms count as bonded within 1.22 times the sum of their covalent radii plus 0.1 Å, and hollows of different stacking aren't told apart. Wavenumbers are with the slab held still, so by the reduced mass the stretch of a bond to one of its atoms is too low, by up to about half where that atom is much the lighter.", "search": "The learned potential PET-MAD relaxed 40 starts, which were made by bringing the free molecule down onto the face, so a form that lies behind a barrier isn't among them. It then tried 16 changes to the lowest. Another learned potential relaxed 48 more starts. DFT relaxed 5 of the proposed structures.", "known_errors": ["Against 9 binding energies of H, O and small molecules on Ru, Rh and Ir, derived from measurements, the mean absolute error was 0.33 eV (29% of the mean size) in rev-vdW-DF2, 0.49 (43%) in r²SCAN+rVV10, 0.33 (29%) in optB88-vdW and 0.29 (25%) in RPBE. In rev-vdW-DF2, all of them were too strong. RPBE's error is mostly that of NH₃ and two alkanes, which it binds too weakly or not at all. In rev-vdW-DF2, 7 differences between them of over 0.2 eV (0.61 on average) were 25% off, and 100% had the right sign. So rev-vdW-DF2 missed our pass mark (0.2 eV and 25%, with differences under 50% off and 85% right in sign). Trends between faces are barely tested. No measured case had a halogen, a precursor or a large ligand, or was on Mo or a compound.", "A random 75 early fragments were searched again, about three times as hard and from another seed. In rev-vdW-DF2 that found a state over 0.1 eV lower (3% of a mean formation energy) in 6 of them, by at most 0.8 eV. The larger ones among them had had about 50 to 65 starts on PET-MAD, where later ones have 112."], "first_starts_that_became_something_else_on_PET-MAD": {"2 H*": 16}, "adsorption_energy_eV": {"reaction": "H2(g) → H2*", "rev-vdW-DF2": -0.04, "r²SCAN+rVV10": -0.04, "optB88-vdW": -0.05, "RPBE": 0.0, "range": "0.05 eV, of values near zero (0.01 eV without RPBE)", "signs": "too near zero to tell"}, "desorption": {"about": "Whole, by detailed balance with an ideal gas, assuming that every collision sticks with no barrier, on 15 sites a nm². It may react sooner. The adsorbate's atoms vibrate harmonically on a rigid slab, with imaginary modes and those under 50 cm⁻¹ raised to that, which understates the entropy of what is loosely bound.", "°C": [200, 300, 400], "rev-vdW-DF2_zero_point_change_on_adsorbing_eV": 0.03, "free_energy_of_adsorption_at_10_Pa_eV": {"optB88-vdW": [0.63, 0.76, 0.89]}, "log10_rate_constant_per_s": {"optB88-vdW": [11.5, 11.4, 11.3]}, "unbound_at_this_structure_or_too_weakly_bound_for_a_rate_in": ["rev-vdW-DF2", "r²SCAN+rVV10", "RPBE"]}, "in_rev-vdW-DF2": {"bonded": "no bond to the slab", "bonds_to_the_slab_Å": "none, and the nearest contact is 3.39 Å", "own_bonds_Å": {"H1–H2": 0.75}, "bader_charge_e": -0.02, "bader_charges_e": {"H1": -0.0, "H2": -0.01}, "work_function_eV": {"clean": 5.0, "with_it": 4.99}, "largest_move_of_a_slab_atom_Å": 0.0, "wavenumbers_cm-1": "47 71 86 144 173 4266", "structure_Å": "H1 0.00 0.00 3.94; H2 -0.03 0.01 3.19"}, "doubts": ["Some of these results are doubtful; see the notes after them."], "notes_on_the_results": {"doubts": ["In DFT 2 of its 5 starts didn't stay whole, and the lowest of those became 2 H*, so this minimum may be a high and short-lived one, whose energy is no guide to how strongly the face binds it."]}, "run_times": ["a search for a fragment's poses with the learned potential PET-MAD (66 atoms): 167 s on 16 vCPUs (AMD EPYC).", "relaxations with a learned potential, and not DFT (66 atoms): 3 s on one shared H100.", "rev-vdW-DF2 relaxation of a slab, 6 runs (64 to 66 atoms): 17 to 170 s each on 16 vCPUs (AMD EPYC).", "rev-vdW-DF2 single point on a slab, with a search for lower electronic states, 3 runs (64 to 66 atoms): 11 to 369 s each on 16 vCPUs (AMD EPYC).", "r²SCAN+rVV10 single point on a slab, with a search for lower electronic states, 2 runs (64 to 66 atoms): 62 to 134 s each on 16 vCPUs (AMD EPYC).", "optB88-vdW single point on a slab, with a search for lower electronic states, 2 runs (64 to 66 atoms): 23 to 36 s each on 16 vCPUs (AMD EPYC).", "RPBE single point on a slab, with a search for lower electronic states, 2 runs (64 to 66 atoms): 15 to 26 s each on 16 vCPUs (AMD EPYC).", "rev-vdW-DF2 force constants of an adsorbate by finite differences in the DFT code (66 atoms): 197 s on 16 vCPUs (AMD EPYC)."]}